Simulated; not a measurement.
{"formula": "CoRhIr4", "space_group": "Pmmn", "property": "relaxed structure and formation energy", "method": {"name": "r²SCAN", "program": "our DFT code", "known_error": "On magnetic metals in our tests, it missed measured formation enthalpies by 0.08 eV per atom and volumes by 2% on average. Its competing phases and elements may have used any of our builds. Put on one zero, their energies agreed within 0.13 meV per atom in nine of ten, but about one magnetic run in fifty ended in another state."}, "notes": ["A learned potential took the relaxation's first steps, and DFT finished it. No distortion of lower symmetry was looked for, except any that an order of spins or orbitals brings, so the crystal may be unstable against one.", "The values with spin–orbit coupling rest on a further run, with no atom moved and the spins started along c. All the others leave it out. In our tests on six compounds, our DFT code and VASP differed by 0.01 eV per atom on average in the coupling's effect on the formation energy.", "The hull is built from a list of measured and predicted phases of these elements, in the same method. Most of those were relaxed by a learned potential and then loosely by DFT, which in a few left the potential's cell as it was.", "In our tests the cohesive energies of 22 transition metals missed by 0.4 eV per atom on average, and a compound carries its elements' errors in proportion.", "The states at the Fermi level are averaged over about 0.1 eV.", "A label such as Ir1 counts that element's sites, in the structure's order.", "The formation energy is relative to ferromagnetic fcc Co (lower in r²SCAN than its usual form), fcc Rh and fcc Ir.", "Our list of phases has no other structure of this formula, so none was compared.", "r²SCAN puts the magnetic metals Cr, Fe and Co too low in energy beside many of their compounds, so one that has been made can seem unstable, most of all where that element is among its competing phases. In our tests, the formation energies of CoSb, Co₂P, Zr₂Co, HfCo₂, FeGe, FeSi and Cr₃Si lay about 0.1 to 0.2 eV per atom above measured ones, but those of Pt's alloys with Cr or Fe (CrPt₃, FePt, FePt₃ and Fe₃Pt) lay about as far below.", "r²SCAN can give a metal moments that are too large, or that the real one lacks, and can choose the wrong order."], "values": {"formation_energy_eV_per_atom": 0.005, "energy_above_hull_meV_per_atom": 21, "cohesive_energy_eV_per_atom": 6.44, "band_gap_eV": 0.0, "states_at_fermi_level_per_eV_per_atom": 0.84, "unenhanced_sommerfeld_coefficient_mJ_per_K2_per_mol_of_atoms": 1.99, "density_g_per_cm3": 18.88, "volume_Å3_per_atom": 13.65, "magnetic_order": "antiferromagnetic", "kind_of_order_is_decided_in_this_method": true, "net_moment_μB_per_formula_unit": 0.0, "formation_energy_with_spin_orbit_eV_per_atom": -0.006, "band_gap_with_spin_orbit_eV": 0.0, "states_at_fermi_level_with_spin_orbit_per_eV_per_atom": 0.87, "dimensions_of_bonding": 3, "is_polar": false, "nearest_neighbours_Å": {"Co–Ir": 2.66, "Ir–Ir": 2.66, "Rh–Ir": 2.68}, "neighbours": {"Co": "10 Ir (2 at 2.66, 4 at 2.67 and 4 at 2.69 Å) and 2 Rh at 2.69 and 2.70 Å [cuboctahedron]", "Rh": "10 Ir (2 at 2.68 and 8 at 2.69 Å) and 2 Co at 2.69 and 2.70 Å [cuboctahedron]", "Ir1": "7 Ir at 2.66 to 2.72 Å, 3 Co (1 at 2.66 and 2 at 2.69 Å) and 2 Rh at 2.69 Å [cuboctahedron]", "Ir2": "7 Ir at 2.66 to 2.72 Å, 2 Co at 2.67 Å and 3 Rh (1 at 2.68 and 2 at 2.69 Å) [cuboctahedron]"}, "shortest_distances_of_other_pairs_Å": {"Co–Co": 3.79, "Rh–Rh": 3.79}, "lowest_mixture_of_other_formulas": [{"formula": "RhIr8", "space_group": "I4/mmm", "share_of_atoms": 0.5, "formation_energy_eV_per_atom": -0.012, "structure_is_from": "Alexandria"}, {"formula": "RhIr2", "space_group": "Immm", "share_of_atoms": 0.333, "formation_energy_eV_per_atom": -0.027, "structure_is_from": "Alexandria"}, {"formula": "Co", "share_of_atoms": 0.167}], "energy_above_that_mixture_meV_per_atom": 21}, "structure": {"origin_choice": 2, "cell": {"a": 3.791, "b": 8.019, "c": 5.386}, "sites": [["Co", "2a", 0.25, 0.25, 0.1262], ["Rh", "2a", 0.25, 0.25, 0.625], ["Ir", "4e", 0.25, 0.5818, 0.1232], ["Ir", "4e", 0.25, 0.5843, 0.6278]], "relaxed_in": "r²SCAN", "before_relaxation": {"source": "a calculated one from the Alexandria database", "space_group": "Pmmn", "origin_choice": 2, "cell": {"a": 3.804, "b": 8.081, "c": 5.425}, "sites": [["Co", "2a", 0.25, 0.25, 0.1263], ["Rh", "2a", 0.25, 0.25, 0.6249], ["Ir", "4e", 0.25, 0.5825, 0.1214], ["Ir", "4e", 0.25, 0.5845, 0.6288]]}}, "run_times": {"relaxation_and_ground_state": ["The learned potential PET-OMat, first guess at the structure, which DFT may not use (12 atoms): 5 s on 4 vCPUs (AMD EPYC).", "Our DFT code, r²SCAN single point, 2 runs (12 atoms): 18 s (288 k-points, light settings) and 24 s (48 k-points, spin-polarised) on 4 vCPUs (Intel Xeon).", "Our DFT code, r²SCAN single point, 11 runs (spin-polarised): from 9 s (12 atoms, 288 k-points, light settings) to 46 s (24 atoms, 144 k-points, light settings) on 16 vCPUs (Intel Xeon), summing to 5.1 min.", "Our DFT code, r²SCAN relaxation, 2 runs (spin-polarised, 5 steps): 19 s (12 atoms, 240 k-points) and 39 s (24 atoms, 120 k-points) on 16 vCPUs (Intel Xeon).", "Our DFT code, r²SCAN single point with band energies (24 atoms, 264 k-points, bands at 144 k-points, spin-polarised): 84 s on 16 vCPUs (Intel Xeon).", "Our DFT code, r²SCAN single point with density of states (24 atoms, 72 k-points, 576-point k-mesh for the density of states, spin-polarised): 44 s on 16 vCPUs (Intel Xeon).", "Our DFT code, r²SCAN+SOC single point with density of states (24 atoms, 72 k-points, 576-point k-mesh for the density of states): 5.1 min on 16 vCPUs (Intel Xeon).", "Together these used 3.6 vCPU-hours."]}}